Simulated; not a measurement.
{"series": "Zn on Y's site in different crystals", "what_changes": "the host, in order of its band gap", "about": "These values are gathered from the members' own records, and the series may have further members that aren't given here. A pair of members is compared in the methods that have both. The methods disagree on it if two put it in opposite orders, each by more than any stated margin, and it's otherwise too close to tell if one is within that margin. Signs are counted likewise. A percentage is null where the mean size is within the margin. Agreement between methods doesn't show that they're right.", "quantities": [{"quantity": "the donor level, at which it stops being positive, in eV below the conduction-band bottom", "methods_and_checks": ["Each member is one guest atom in a supercell at one k-point, corrected for the cell's size, and usually by a larger cell in r²SCAN, which in narrow gaps has four. With VASP its structures were searched for in PBEsol and relaxed in r²SCAN, with rVV10 where that is named. The hybrids HSE06 and DD-RSH-CAM, in our DFT code, start mainly from those and from each other's, and r²SCAN's levels are set against HSE06's band edges, so the three aren't independent. Spin–orbit coupling is left out. Where an element has several sites, members may be on different ones. A value that isn't settled is left out, and the members' own records have further doubts. On 104 measured levels r²SCAN was 14% of the gap off on average, which passed our mark. It missed on 3d metals on a site and in Ge. On 105 measured levels HSE06 was 13% of the gap off on average, which passed our mark. It missed on 3d metals on a site, on interstitials and in Ge. On 98 measured levels DD-RSH-CAM was 16% of the gap off on average, which passed our mark. It missed on 3d metals on a site, on interstitials, in Ge, on single acceptors, on interstitial hydrogen and on 3d metals. The tests of the method as it's run here weren't blind: the calculation, and our rules for which values count, were refined after results on those cases had been seen, though nothing was fitted to them. In earlier blind tests against measurement, all three passed our mark on hydrogen and missed it on single donors, and r²SCAN passed it on 3d metals and missed it on single acceptors. A level in the gap is never negative, so the tally of signs says nothing here."], "members": [{"member": "YAl3N4 (Cm)", "r²SCAN": 2.95, "HSE06": 2.82, "DD-RSH-CAM": 3.06}, {"member": "Y2O3 (Ia-3)", "note": "It is (+1/−1) in HSE06. It isn't settled in r²SCAN.", "HSE06": 4.47, "DD-RSH-CAM": 4.88}, {"member": "Y3Al5O12 (Ia-3d)", "note": "None is counted, though there may be one, in r²SCAN.", "HSE06": 5.56, "DD-RSH-CAM": 6.0}, {"member": "YOF (R-3m)", "note": "It is (+1/−1) in each method.", "r²SCAN": 5.25, "HSE06": 5.1, "DD-RSH-CAM": 5.71}], "agreement": {"margin": 0.05, "all methods": {"on_each_member's_sign": {"agree": 4, "disagree": 0}, "on_each_pair's_order": {"agree": 6, "disagree": 0}}, "DD-RSH-CAM against HSE06": {"on_each_member's_sign": {"agree": 4, "disagree": 0}, "on_each_pair's_order": {"agree": 6, "disagree": 0}, "mean_difference": 0.425, "mean_absolute_difference_as_percent_of_the_mean_size": 9.5, "mean_absolute_difference_in_changes_between_members_as_percent_of_their_mean_size": 12.9}, "r²SCAN against HSE06": {"on_each_member's_sign": {"agree": 2, "disagree": 0}, "on_each_pair's_order": {"agree": 1, "disagree": 0}, "mean_difference": 0.14, "mean_absolute_difference_as_percent_of_the_mean_size": 3.5, "mean_absolute_difference_in_changes_between_members_as_percent_of_their_mean_size": 0.9}}}, {"quantity": "the acceptor level, at which it turns negative, in eV above the valence-band top", "methods_and_checks": ["Each member is one guest atom in a supercell at one k-point, corrected for the cell's size, and usually by a larger cell in r²SCAN, which in narrow gaps has four. With VASP its structures were searched for in PBEsol and relaxed in r²SCAN, with rVV10 where that is named. The hybrids HSE06 and DD-RSH-CAM, in our DFT code, start mainly from those and from each other's, and r²SCAN's levels are set against HSE06's band edges, so the three aren't independent. Spin–orbit coupling is left out. Where an element has several sites, members may be on different ones. A value that isn't settled is left out, and the members' own records have further doubts. On 104 measured levels r²SCAN was 14% of the gap off on average, which passed our mark. It missed on 3d metals on a site and in Ge. On 105 measured levels HSE06 was 13% of the gap off on average, which passed our mark. It missed on 3d metals on a site, on interstitials and in Ge. On 98 measured levels DD-RSH-CAM was 16% of the gap off on average, which passed our mark. It missed on 3d metals on a site, on interstitials, in Ge, on single acceptors, on interstitial hydrogen and on 3d metals. The tests of the method as it's run here weren't blind: the calculation, and our rules for which values count, were refined after results on those cases had been seen, though nothing was fitted to them. In earlier blind tests against measurement, all three passed our mark on hydrogen and missed it on single donors, and r²SCAN passed it on 3d metals and missed it on single acceptors. A level in the gap is never negative, so the tally of signs says nothing here."], "members": [{"member": "YAl3N4 (Cm)", "r²SCAN": 1.39, "HSE06": 1.15, "DD-RSH-CAM": 1.58}, {"member": "Y2O3 (Ia-3)", "note": "It is (+1/−1) in HSE06. It rests on a trapped carrier's orbital in r²SCAN.", "r²SCAN": 1.43, "HSE06": 1.18, "DD-RSH-CAM": 2.39}, {"member": "Y3Al5O12 (Ia-3d)", "note": "It rests on a trapped carrier's orbital in r²SCAN.", "r²SCAN": 1.7, "HSE06": 1.13, "DD-RSH-CAM": 2.56}, {"member": "YOF (R-3m)", "note": "It is (+1/−1) in each method.", "r²SCAN": 1.39, "HSE06": 1.54, "DD-RSH-CAM": 2.81}], "agreement": {"margin": 0.05, "all methods": {"on_each_member's_sign": {"agree": 4, "disagree": 0}, "on_each_pair's_order": {"agree": 0, "disagree": 1, "too_close_to_tell": 5}}, "HSE06 against r²SCAN": {"on_each_member's_sign": {"agree": 4, "disagree": 0}, "on_each_pair's_order": {"agree": 0, "disagree": 1, "too_close_to_tell": 5}, "mean_difference": -0.227, "mean_absolute_difference_as_percent_of_the_mean_size": 20.5, "mean_absolute_difference_in_changes_between_members_as_percent_of_their_mean_size": 223.7}, "DD-RSH-CAM against r²SCAN": {"on_each_member's_sign": {"agree": 4, "disagree": 0}, "on_each_pair's_order": {"agree": 2, "disagree": 1, "too_close_to_tell": 3}, "mean_difference": 0.858, "mean_absolute_difference_as_percent_of_the_mean_size": 58.0, "mean_absolute_difference_in_changes_between_members_as_percent_of_their_mean_size": 390.7}}}, {"quantity": "formation energy from the elements at 0 K, with the Fermi level in mid-gap, in eV", "methods_and_checks": ["The guest comes from its element at 0 K, and any atom that it replaces returns to its own, so no compound limits their chemical potentials. The Fermi level is in the middle of HSE06's gap, and each method has its own lowest charge there. The elements have r²SCAN's structures and magnetic orders in each method, but for weak moments and moves worth under 0.05 eV, and any change that r²SCAN found in a larger supercell is added in each. Unless it's noted otherwise, the r²SCAN and rev-vdW-DF2 values are VASP's, shifted by our DFT code's difference from it on single points in r²SCAN. The HSE06 value comes from the same code and supercells as its levels, with no dispersion forces. The rev-vdW-DF2 value comes from single points in VASP on r²SCAN's structures and spins, at each charge within 0.5 eV of the lowest in r²SCAN. HSE06's and rev-vdW-DF2's formation energies haven't been checked against measurements."], "members": [{"member": "YAl3N4 (Cm)", "note": "HSE06's value rests on elemental Y, and a hybrid is poorly suited to a metal with partly filled d bands.", "r²SCAN": 2.28, "HSE06": 2.29, "rev-vdW-DF2": 2.15}, {"member": "Y2O3 (Ia-3)", "note": "HSE06's value rests on elemental Y, and a hybrid is poorly suited to a metal with partly filled d bands.", "r²SCAN": 6.92, "HSE06": 6.88, "rev-vdW-DF2": 6.62}, {"member": "Y3Al5O12 (Ia-3d)", "note": "HSE06's value rests on elemental Y, and a hybrid is poorly suited to a metal with partly filled d bands.", "r²SCAN": 7.14, "HSE06": 7.01, "rev-vdW-DF2": 6.92}, {"member": "YOF (R-3m)", "note": "HSE06's value rests on elemental Y, and a hybrid is poorly suited to a metal with partly filled d bands.", "r²SCAN": 6.78, "HSE06": 6.63, "rev-vdW-DF2": 6.52}], "agreement": {"margin": 0.1, "all methods": {"on_each_member's_sign": {"agree": 4, "disagree": 0}, "on_each_pair's_order": {"agree": 5, "disagree": 0, "too_close_to_tell": 1}}, "HSE06 against r²SCAN": {"on_each_member's_sign": {"agree": 4, "disagree": 0}, "on_each_pair's_order": {"agree": 6, "disagree": 0}, "mean_difference": -0.0775, "mean_absolute_difference_as_percent_of_the_mean_size": 1.4, "mean_absolute_difference_in_changes_between_members_as_percent_of_their_mean_size": 3.9}, "rev-vdW-DF2 against r²SCAN": {"on_each_member's_sign": {"agree": 4, "disagree": 0}, "on_each_pair's_order": {"agree": 5, "disagree": 0, "too_close_to_tell": 1}, "mean_difference": -0.228, "mean_absolute_difference_as_percent_of_the_mean_size": 3.9, "mean_absolute_difference_in_changes_between_members_as_percent_of_their_mean_size": 3.7}}}]}